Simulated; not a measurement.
{"formula": "Mg5Pt6Ag", "space_group": "Immm", "property": "plasma frequency and Fermi velocity", "method": {"name": "r²SCAN", "program": "The DFT code and BoltzTraP2 26.3.1", "known_error": "In our tests on 28 metals, its plasma frequencies missed the measured ones by 13% in the median and were mostly too high, most of all in the magnets Fe and FeSn, at 1.7 and 2.6 times the measured."}, "notes": ["BoltzTraP2 interpolated the bands from 3449 irreducible k-points. The sums over the Fermi surface are at 300 K, without spin–orbit coupling. The plasma frequency is Drude's, unscreened. All electrons are taken to have one mean free path λ, which isn't calculated. Correlations that make electrons heavier are left out."], "structure": {"cell": {"a": 4.139, "b": 7.278, "c": 12.402}, "sites": [["Mg", "2a", 0, 0, 0], ["Mg", "4i", 0, 0, 0.3419], ["Mg", "4j", 0.5, 0, 0.1706], ["Pt", "4h", 0, 0.2647, 0.5], ["Pt", "8l", 0, 0.2424, 0.1686], ["Ag", "2d", 0.5, 0, 0.5]], "relaxed_in": "r²SCAN", "starting_structure": "a calculated one from the Alexandria database"}, "values": {"plasma_frequency_eV": 6.45, "rms_fermi_velocity_1e5_m_per_s": 9.83, "resistivity_times_mean_free_path_1e-16_ohm_m2": 12.1, "lowest_plasma_frequency_eV": 6.26, "highest_plasma_frequency_eV": 6.81, "resistivity_times_mean_free_path_along_best_axis_1e-16_ohm_m2": 11.1, "resistivity_times_mean_free_path_along_worst_axis_1e-16_ohm_m2": 12.7}, "ground_state": {"method": "r²SCAN", "program": "dft", "energy_above_hull_meV_per_atom": 15, "magnetic_order": "none"}, "notes_on_the_results": {"notes": ["The plasma frequency is 6.81 eV along b, 6.27 along c and 6.26 along a, with a root mean square of 6.45. On their own k-mesh, these sums have 0.26 states per eV and atom at the Fermi level.", "The resistivity times λ is 11.1 × 10⁻¹⁶ Ω m² along b, 12.7 along a and 12.7 along c, with a harmonic mean of 12.1."]}, "run_times": {"this_property": ["r²SCAN single point with band energies, 13 runs (12 atoms, 240 k-points): from 12 s (bands at 77 k-points) to 30 s (bands at 862 k-points) on 16 vCPUs, summing to 5.0 min.", "BoltzTraP2, band interpolation and Boltzmann transport, 4 runs (12 atoms, 6 bands): from 15 s (485 irreducible k-points) to 21 s (1,272 irreducible k-points) on 4 vCPUs (Intel Xeon), summing to 74 s.", "BoltzTraP2, band interpolation and Boltzmann transport (12 atoms, 6 bands, 3,449 irreducible k-points): 57 s on 32 vCPUs (AMD EPYC).", "Together these used 1.9 vCPU-hours."]}}